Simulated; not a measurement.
{"formula": "(VO)2(SeO3)3", "space_group": "P2_1/c", "property": "relaxed structure and formation energy", "method": {"name": "r²SCAN", "program": "dft", "known_error": "On oxides and halides in our tests, it missed measured formation enthalpies by 0.07 eV per atom and volumes by 1% on average. Its competing phases and elements may have used any of our builds. Put on one zero, their energies agreed within 0.13 meV per atom in nine of ten, but about one magnetic run in fifty ended in another state."}, "notes": ["A learned potential took the relaxation's first steps, and DFT finished it. No distortion of lower symmetry was looked for, except any that an order of spins or orbitals brings, so the crystal may be unstable against one.", "The hull is built from a list of measured and predicted phases of these elements, in the same method. Most of those were relaxed by a learned potential and then loosely by DFT, which in a few left the potential's cell as it was.", "In our tests the cohesive energies of 22 transition metals missed by 0.4 eV per atom on average, and a compound carries its elements' errors in proportion.", "A label such as V1 counts that element's sites, in the structure's order.", "The formation energy is relative to bcc V, trigonal Se and O₂ molecules.", "Our list of phases has no other structure of this formula, so none was compared.", "In our tests on thirteen oxides of pentavalent V, the gap in r²SCAN was from 13% narrower than the measured one to 30% wider, and more often wider."], "structure": {"cell": {"a": 15.101, "b": 6.348, "c": 9.246, "beta": 93.2}, "sites": [["V", "4e", 0.0867, 0.0176, 0.3583], ["V", "4e", 0.3406, 0.5516, 0.6494], ["Se", "4e", 0.1167, 0.5093, 0.2857], ["Se", "4e", 0.2995, 0.1356, 0.4634], ["Se", "4e", 0.447, 0.645, 0.3646], ["O", "4e", 0.0394, 0.5103, 0.1387], ["O", "4e", 0.0755, 0.1841, 0.8905], ["O", "4e", 0.0847, 0.7173, 0.3859], ["O", "4e", 0.109, 0.0274, 0.1962], ["O", "4e", 0.1955, 0.0256, 0.4661], ["O", "4e", 0.2742, 0.1078, 0.0057], ["O", "4e", 0.2739, 0.7224, 0.7031], ["O", "4e", 0.3113, 0.1767, 0.283], ["O", "4e", 0.385, 0.727, 0.5065], ["O", "4e", 0.4387, 0.6121, 0.7766], ["O", "4e", 0.449, 0.1678, 0.0663]], "relaxed_in": "r²SCAN", "before_relaxation": {"source": "a calculated one from the Materials Project", "space_group": "P2_1/c", "cell": {"a": 15.031, "b": 6.346, "c": 9.22, "beta": 93.26}, "sites": [["V", "4e", 0.0866, 0.0167, 0.3598], ["V", "4e", 0.341, 0.5524, 0.6493], ["Se", "4e", 0.1178, 0.5082, 0.2865], ["Se", "4e", 0.3008, 0.1358, 0.4654], ["Se", "4e", 0.4467, 0.6422, 0.3642], ["O", "4e", 0.0404, 0.5091, 0.1379], ["O", "4e", 0.0755, 0.1853, 0.8918], ["O", "4e", 0.0851, 0.7162, 0.3873], ["O", "4e", 0.1093, 0.0268, 0.1947], ["O", "4e", 0.1966, 0.024, 0.4678], ["O", "4e", 0.2738, 0.1063, 0.0055], ["O", "4e", 0.2739, 0.7265, 0.7056], ["O", "4e", 0.3131, 0.176, 0.2837], ["O", "4e", 0.3847, 0.7305, 0.5053], ["O", "4e", 0.4411, 0.6149, 0.7748], ["O", "4e", 0.4481, 0.1633, 0.0647]]}}, "values": {"formation_energy_eV_per_atom": -1.494, "energy_above_hull_meV_per_atom": 0, "cohesive_energy_eV_per_atom": 4.5, "band_gap_eV": 2.2, "gap_is_direct": false, "least_direct_gap_eV": 2.22, "density_g_per_cm3": 3.86, "volume_Å3_per_atom": 13.83, "magnetic_order": "none", "dimensions_of_bonding": 3, "is_polar": false, "nearest_neighbours_Å": {"V–O": 1.56, "Se–O": 1.67}, "neighbours": {"V1": "5 O (1 at 1.56 and 4 at 1.88 to 1.93 Å) [VO₅ square pyramid]", "V2": "6 O (1 at 1.58, 4 at 1.88 to 1.97 and 1 at 2.31 Å) [VO₆ octahedron, uneven bonds, angles 77 to 105°]", "Se1, Se2 and Se3": "3 O at 1.67 to 1.74 Å [SeO₃ trigonal pyramid]", "O1, O2, O3, O5, O6, O8, O9 and O10": "1 Se at 1.70 to 1.74 Å and 1 V at 1.88 to 1.97 Å (Se–O–V 120 to 141°)", "O4 and O7": "1 V at 1.56 to 1.58 Å", "O11": "1 Se at 1.67 Å and 1 V at 2.31 Å (Se–O–V 119°)"}, "shortest_distances_of_other_pairs_Å": {"V–V": 3.81}, "lowest_mixture_of_other_formulas": [{"formula": "V2O3(SeO3)2", "space_group": "P2_1/c", "share_of_atoms": 0.812, "formation_energy_eV_per_atom": -1.676, "structure_is_from": "the Materials Project"}, {"formula": "SeO2", "space_group": "P4_2/mbc", "share_of_atoms": 0.188, "formation_energy_eV_per_atom": -0.705, "structure_is_from": "the Materials Project"}], "energy_above_that_mixture_meV_per_atom": 0}, "notes_on_the_results": {"notes": ["Through its 5 O, V1 shares corners with 4 Se. Through its 6 O, V2 shares corners with 5 Se. Through its 3 O, each Se shares corners with 3 V.", "The relaxed crystal is itself among the listed phases, one from the Materials Project, and the Materials Project or the COD lists a sample in its space group.", "No moments survive from a start with parallel spins.", "The band gap is indirect, from a point near k = (0.49, 0.4, −0.04) to the zone-boundary point k = (0.5, 0, 0). The least direct gap lies at a point near k = (0.39, 0.45, −0.03). Here k is in the reciprocal axes of the conventional cell."]}, "run_times": {"relaxation_and_ground_state": ["The learned potential PET-OMat, first guess at the structure, which DFT may not use (64 atoms): 17 s on 4 vCPUs (AMD EPYC).", "r²SCAN single point, 2 runs (64 atoms): 20 s (12 k-points, spin-polarised) and 25 s (50 k-points) on 16 vCPUs (AMD EPYC).", "r²SCAN relaxation (64 atoms, 12 k-points, 10 steps): 39 s on 16 vCPUs (AMD EPYC).", "r²SCAN single point with band energies, 3 runs (64 atoms, 12 k-points): from 44 s (bands at 48 k-points) to 58 s (bands at 61 k-points) on 16 vCPUs (AMD EPYC), summing to 2.5 min.", "Together these used 64 vCPU-minutes."]}}